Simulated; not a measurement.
{"material": "ZrO2 with La on 6.25% of the cation sites and compensating vacancies on 1.56% of the O sites, with the dopants in quasi-random arrangement 3, stress-free", "wanted": "its permittivity, stiffness and piezoelectric constants", "series": ["ZrO2 with 2 La on cation sites and 1 anion vacancy, in a cell of 32 formula units, stress-free: the dopants' arrangement changes", "ZrO2 with 2 X on cation sites and 1 anion vacancy, in a cell of 32 formula units, with the dopants in quasi-random arrangement 3, stress-free: the element X changes", "ZrO2 with 2n La on cation sites and n anion vacancies, in a cell of 32 formula units, with the dopants in quasi-random arrangement 3, stress-free: the number n changes"], "method": "Plane-wave PAW DFT in our DFT code, at 0 K, in a neutral periodic cell of 32 formula units, Zr30La2O63, with a smooth cutoff centred at 570 eV (510 in HSE06). Structures were searched with the learned potential PET-MAD, and relaxed on the forces of r²SCAN+rVV10. The cations are in one fixed quasi-random arrangement. Vacancies and guest anions are on the lowest sites that a search of each stress-free phase found. The search for the tetragonal phase leans against forms in which Hf and Zr lose their eighth bond, so such a form can lie lower. The cell's edges are relaxed and its angles held, but for the monoclinic one. Values in r²SCAN, PBEsol, LDA and HSE06 are each relaxed again in that functional, on its own lattice. Gaps are between the last filled and the first empty level on four k-points that include Γ, after a search for lower electronic states. Optical permittivities and Born charges are by perturbation theory, on k-points that our DFT code refines. The ions' harmonic response, the stiffness and the Berry phases are by finite differences on the k-point (¼, ¼, ¼), and in HSE06 on those four points.", "definitions": "Permittivities are relative and at fixed strain, stiffnesses are at fixed field, and piezoelectric constants are the proper ones. All are those of one domain, with no part from moving walls, hopping defects or a change of phase. Axes 1, 2 and 3 are x, y and z, which lie along or near each cell's a, b and c. In the polar phase a is the long axis, and c points along the polarisation as counted from the fluorite structure. The tetragonal phase has a cell like the fluorite's, and its fourfold axis is that of its largest shift, which is usually a. d33f is along c, with the plane across it clamped. A mean is a third of the trace. The effective polar frequency is that at which one vibration with all the Born charges' strength would give the ions' part of the permittivity. The shifts are means along axis 3, for a field or a strain along it, and linearity is tested only there. Coordinations are Hoppe's effective ones.", "known_errors": ["Mean errors of r²SCAN+rVV10 against measurements at room temperature, with marks that were set beforehand: monoclinic and polar fluorites' static permittivity, 17% on 4 values (mark 25%); bulk yttria-stabilised zirconia's static permittivity, 21% on 4 values (mark 20%) and 44% on 1 change with doping, which misses; doped tetragonal and cubic films' static permittivity, 41% on 6 values (mark 25%), which misses; yttria-stabilised zirconia's optical permittivity, 9% on 1 value (mark 10%).", "For HfO2 and its alloys alone, the sizes were off by these amounts: static permittivity −31 to +145% (8 values).", "For ZrO2 and its alloys alone, the sizes were off by these amounts: static permittivity −11 to +27% (6 values); optical permittivity +9% (1 value).", "Laboratories differ by up to about half on these permittivities. Stiffnesses, piezoelectric constants, strained films and uncompensated vacancies weren't checked against measurements.", "Against denser k-meshes, in one or two doped cells, the semilocal permittivities, stiffnesses and e33 moved by 0.2% at most, and the shears' e by under 2%, but the one k-point splits tetragonal HfO2's two equal principal values by up to 6%.", "In 16 polar cells VASP, along our DFT code's patterns of shifts, differed on average by 2.9% in the ions' part of ε33, 3.7% in e33 and 0.6% in C33.", "In 3 doped hafnias, the standard deviation between two or three quasi-random arrangements was 0 to 2% in the monoclinic phase's mean static permittivity, 1 to 5% in the polar one's, 18 to 39% in the tetragonal one's and 7 to 43% in e33.", "In 5 doped zirconias, the standard deviation between two or three quasi-random arrangements was 0 to 1% in the monoclinic phase's mean static permittivity, 1 to 10% in the polar one's, 2 to 7% in the tetragonal one's and 3 to 32% in e33."], "doubts": ["Some of these results are doubtful; see the notes after them."], "phases": {"polar orthorhombic (Pca2₁)": {"mean_static_permittivity": {"r²SCAN+rVV10": 28.8, "r²SCAN": 29.3, "PBEsol": 30.3, "LDA": 29.1, "HSE06": 27.9}, "static_permittivity_11_22_33": {"r²SCAN+rVV10": [22.8, 29.5, 34.2], "r²SCAN": [23.2, 30.5, 34.2], "PBEsol": [24.2, 31.5, 35.1], "LDA": [23.2, 29.8, 34.4], "HSE06": [22.3, 29.1, 32.5]}, "mean_optical_permittivity": {"r²SCAN+rVV10": 5.0, "r²SCAN": 4.97, "PBEsol": 5.45, "LDA": 5.43, "HSE06": 4.63}, "e33_C_per_m2": {"r²SCAN+rVV10": -1.35, "r²SCAN": -1.12, "PBEsol": -1.16, "LDA": -1.19, "HSE06": -0.97}, "e31_C_per_m2": {"r²SCAN+rVV10": -0.66, "r²SCAN": -1.13, "PBEsol": -0.49, "LDA": 0.18, "HSE06": -1.25}, "e32_C_per_m2": {"r²SCAN+rVV10": -1.66, "r²SCAN": -1.59, "PBEsol": -1.46, "LDA": -1.21, "HSE06": -1.43}, "e15_C_per_m2": {"r²SCAN+rVV10": 0.08, "r²SCAN": -0.04, "PBEsol": 0.07, "LDA": 0.31, "HSE06": -0.09}, "e24_C_per_m2": {"r²SCAN+rVV10": 1.01, "r²SCAN": 0.95, "PBEsol": 1.04, "LDA": 1.13, "HSE06": 0.84}, "d33_pm_per_V": {"r²SCAN+rVV10": -2.5, "r²SCAN": -1.4, "PBEsol": -2.2, "LDA": -2.9, "HSE06": -1.0}, "d31_pm_per_V": {"r²SCAN+rVV10": 1.1, "r²SCAN": -1.5, "PBEsol": 1.4, "LDA": 4.0, "HSE06": -2.5}, "d32_pm_per_V": {"r²SCAN+rVV10": -4.0, "r²SCAN": -3.2, "PBEsol": -3.7, "LDA": -3.5, "HSE06": -2.5}, "d15_pm_per_V": {"r²SCAN+rVV10": 1.6, "r²SCAN": -0.5, "PBEsol": 1.5, "LDA": 5.6, "HSE06": -1.3}, "d24_pm_per_V": {"r²SCAN+rVV10": 14.7, "r²SCAN": 13.6, "PBEsol": 16.1, "LDA": 16.8, "HSE06": 11.5}, "d33f_pm_per_V": {"r²SCAN+rVV10": -3.57, "r²SCAN": -2.96, "PBEsol": -3.1, "LDA": -2.91, "HSE06": -2.48}, "C11_C22_C33_GPa": {"r²SCAN+rVV10": [332, 382, 373], "r²SCAN": [314, 379, 373], "PBEsol": [320, 372, 364], "LDA": [348, 399, 387], "HSE06": [311, 393, 386]}, "C23_C13_C12_GPa": {"r²SCAN+rVV10": [133, 117, 144], "r²SCAN": [131, 107, 132], "PBEsol": [133, 116, 141], "LDA": [146, 133, 158], "HSE06": [134, 102, 128]}, "C44_C55_C66_GPa": {"r²SCAN+rVV10": [72, 62, 101], "r²SCAN": [71, 60, 97], "PBEsol": [67, 59, 96], "LDA": [71, 62, 103], "HSE06": [74, 59, 98]}, "Hill_bulk_and_shear_moduli_GPa": {"r²SCAN+rVV10": [207, 90], "r²SCAN": [199, 89], "PBEsol": [203, 85], "LDA": [222, 90], "HSE06": [200, 91]}, "gap_eV": {"r²SCAN+rVV10": 4.05, "r²SCAN": 4.08, "PBEsol": 3.58, "LDA": 3.6, "HSE06": 5.22}, "lattice_constants_A": {"r²SCAN+rVV10": [5.284, 5.107, 5.136], "r²SCAN": [5.301, 5.118, 5.149], "PBEsol": [5.268, 5.096, 5.123], "LDA": [5.218, 5.063, 5.086], "HSE06": [5.284, 5.102, 5.133]}, "what_explains_them_in_r²SCAN+rVV10": {"volume_per_cation_site_A3": 34.65, "density_g_per_cm3": 6.024, "by_element": {"La": {"coordination": 7.2, "bond_A": 2.414, "bader_charge_e": 2.15, "mean_born_charge_e": 4.29, "shift_against_O_pm_per_MV_per_cm": 1.49, "shift_against_O_pm_per_percent_of_strain": -1.79}, "Zr": {"coordination": 6.6, "bond_A": 2.145, "bader_charge_e": 2.68, "mean_born_charge_e": 5.35, "shift_against_O_pm_per_MV_per_cm": 1.29, "shift_against_O_pm_per_percent_of_strain": -0.99}, "O": {"coordination": 3.3, "bond_A": 2.152, "bader_charge_e": -1.35, "mean_born_charge_e": -2.69}}, "largest_shear_stress_that_the_held_shape_leaves_GPa": 0.7, "anions'_mean_polar_shift_A": 0.238, "vacancies'_and_guest_anions'_sites": [{"what": "anion vacancy", "bonded_sites": ["Zr", "Zr", "Zr"], "nearest_dopant_A": 4.3}], "effective_polar_frequency_per_cm": 274, "ions'_part_of_the_permittivity_33": {"linear": 29.3, "between fields of ±1 MV/cm": 29.4}, "with_the_ions_clamped": {"e33_C_per_m2": 0.56, "C33_GPa": 416}, "ions'_part_of_e33_C_per_m2": {"linear": -1.91, "between strains of ±0.5%": -1.92}}}, "tetragonal (P4₂/nmc)": {"mean_static_permittivity": {"r²SCAN+rVV10": 57.6, "r²SCAN": 65.3, "PBEsol": 53.4, "LDA": 40.9, "HSE06": 64.3}, "static_permittivity's_principal_values": {"r²SCAN+rVV10": [21.0, 60.1, 91.6], "r²SCAN": [20.9, 77.1, 98.0], "PBEsol": [22.6, 65.1, 72.5], "LDA": [23.0, 45.9, 53.8], "HSE06": [21.0, 60.0, 111.9]}, "mean_optical_permittivity": {"r²SCAN+rVV10": 5.05, "r²SCAN": 5.01, "PBEsol": 5.52, "LDA": 5.53, "HSE06": 4.67}, "Hill_bulk_and_shear_moduli_GPa": {"r²SCAN+rVV10": [180, 61]}, "gap_eV": {"r²SCAN+rVV10": 4.37, "r²SCAN": 4.42, "PBEsol": 3.89, "LDA": 3.86, "HSE06": 5.61}, "lattice_constants_A": {"r²SCAN+rVV10": [5.222, 5.122, 5.12], "r²SCAN": [5.25, 5.132, 5.133], "PBEsol": [5.198, 5.109, 5.106], "LDA": [5.132, 5.071, 5.067], "HSE06": [5.231, 5.115, 5.119]}, "share_of_Hf_and_Zr_with_eight_bonds_of_those_that_vacancies_allow": {"r²SCAN+rVV10": 0.95, "r²SCAN": 0.88, "PBEsol": 0.91, "LDA": 0.95, "HSE06": 0.72}, "what_explains_them_in_r²SCAN+rVV10": {"volume_per_cation_site_A3": 34.23, "density_g_per_cm3": 6.098, "by_element": {"La": {"coordination": 7.2, "bond_A": 2.415, "bader_charge_e": 2.15, "mean_born_charge_e": 4.28, "shift_against_O_pm_per_MV_per_cm": 4.88}, "Zr": {"coordination": 6.6, "bond_A": 2.152, "bader_charge_e": 2.69, "mean_born_charge_e": 5.42, "shift_against_O_pm_per_MV_per_cm": 3.15}, "O": {"coordination": 3.3, "bond_A": 2.16, "bader_charge_e": -1.35, "mean_born_charge_e": -2.72}}, "largest_shear_stress_that_the_held_shape_leaves_GPa": 0.9, "anions'_mean_tetragonal_shift_along_a_b_c_A": [0.25, 0.04, 0.02], "vacancies'_and_guest_anions'_sites": [{"what": "anion vacancy", "bonded_sites": ["La", "Zr", "Zr", "Zr"], "nearest_dopant_A": 2.1}], "effective_polar_frequency_per_cm": 187, "ions'_part_of_the_permittivity_33": {"linear": 62.9, "between fields of ±1 MV/cm": 76.6}}}, "monoclinic (P2₁/c)": {"mean_static_permittivity": {"r²SCAN+rVV10": 20.6, "r²SCAN": 21.1, "PBEsol": 21.5, "LDA": 20.2, "HSE06": 20.3}, "static_permittivity's_principal_values": {"r²SCAN+rVV10": [17.2, 21.8, 22.9], "r²SCAN": [17.6, 22.2, 23.5], "PBEsol": [17.9, 22.5, 24.1], "LDA": [16.8, 21.1, 22.6], "HSE06": [17.4, 21.0, 22.5]}, "mean_optical_permittivity": {"r²SCAN+rVV10": 4.86, "r²SCAN": 4.81, "PBEsol": 5.26, "LDA": 5.27, "HSE06": 4.47}, "Hill_bulk_and_shear_moduli_GPa": {"r²SCAN+rVV10": [150, 86]}, "gap_eV": {"r²SCAN+rVV10": 3.92, "r²SCAN": 3.94, "PBEsol": 3.45, "LDA": 3.41, "HSE06": 5.05}, "lattice_constants_A": {"r²SCAN+rVV10": [5.304, 5.159, 5.264], "r²SCAN": [5.355, 5.189, 5.258], "PBEsol": [5.317, 5.164, 5.242], "LDA": [5.254, 5.119, 5.212], "HSE06": [5.358, 5.187, 5.226]}, "what_explains_them_in_r²SCAN+rVV10": {"angles_deg": [90.0, 90.0, 98.6], "volume_per_cation_site_A3": 35.61, "density_g_per_cm3": 5.862, "by_element": {"La": {"coordination": 6.3, "bond_A": 2.363, "bader_charge_e": 2.14, "mean_born_charge_e": 4.33, "shift_against_O_pm_per_MV_per_cm": 0.71}, "Zr": {"coordination": 6.6, "bond_A": 2.142, "bader_charge_e": 2.68, "mean_born_charge_e": 5.28, "shift_against_O_pm_per_MV_per_cm": 0.62}, "O": {"coordination": 3.4, "bond_A": 2.148, "bader_charge_e": -1.34, "mean_born_charge_e": -2.65}}, "largest_shear_stress_that_the_held_shape_leaves_GPa": 0.8, "vacancies'_and_guest_anions'_sites": [{"what": "anion vacancy", "bonded_sites": ["La", "Zr", "Zr"], "nearest_dopant_A": 2.1}], "effective_polar_frequency_per_cm": 333, "ions'_part_of_the_permittivity_33": {"linear": 16.8, "between fields of ±1 MV/cm": 16.8}}}}, "changes": {"from": "ZrO2 with La on 6.25% of the cation sites and compensating vacancies on 1.56% of the O sites, stress-free", "the polar phase's mean static permittivity": {"r²SCAN+rVV10": 2.6, "r²SCAN": 2.2, "PBEsol": 2.8, "LDA": 3.3, "HSE06": 1.7, "methods_agree_on_the_sign": "yes"}, "the polar phase's e33, in C/m²": {"r²SCAN+rVV10": 0.33, "r²SCAN": 0.37, "PBEsol": 0.42, "LDA": 0.64, "HSE06": 0.44, "methods_agree_on_the_sign": "yes"}, "the polar phase's d33 with its plane clamped, in pm/V": {"r²SCAN+rVV10": 1.32, "r²SCAN": 1.32, "PBEsol": 1.61, "LDA": 2.38, "HSE06": 1.41, "methods_agree_on_the_sign": "yes"}, "the tetragonal phase's mean static permittivity": {"r²SCAN+rVV10": 0.0, "r²SCAN": 0.7, "PBEsol": 0.0, "LDA": 0.0, "HSE06": 0.1, "methods_agree_on_the_sign": "too close to tell", "note": "In at least one method the other case's tetragonal cell is far from its pure phase."}, "the monoclinic phase's mean static permittivity": {"r²SCAN+rVV10": 0.0, "r²SCAN": 0.0, "PBEsol": 0.0, "LDA": 0.0, "HSE06": 0.0, "methods_agree_on_the_sign": "too close to tell"}}, "r²SCAN+rVV10_structure_of_the_polar_phase": {"cell_A": [[10.568, 0.0, 0.0], [0.0, 10.215, 0.0], [0.0, 0.0, 10.272]], "fractional_positions": {"La": "0.9945 0.9979 0.9929; 0.7509 0.7446 0.4974", "Zr": "0.9892 0.0022 0.4925; 0.0168 0.7607 0.7290; 0.0141 0.7628 0.2532; 0.9946 0.4878 0.0124; 0.9869 0.4898 0.5077; 0.0106 0.2616 0.7489; 0.0180 0.2649 0.2580; 0.7619 0.9906 0.7448; 0.7634 0.9948 0.2484; 0.7345 0.7593 0.0042; 0.7438 0.4855 0.7492; 0.7638 0.4911 0.2436; 0.7295 0.2581 0.9967; 0.7334 0.2553 0.4948; 0.4849 0.9915 0.0018; 0.4865 0.9895 0.5006; 0.5166 0.7589 0.7552; 0.5137 0.7619 0.2475; 0.4816 0.4953 0.9999; 0.4807 0.4889 0.5033; 0.5089 0.2511 0.7489; 0.5137 0.2592 0.2498; 0.2654 0.9874 0.7517; 0.2661 0.9949 0.2512; 0.2339 0.7539 0.0004; 0.2413 0.7574 0.4951; 0.2618 0.4912 0.7542; 0.2678 0.4963 0.2562; 0.2349 0.2587 0.0053; 0.2364 0.2571 0.5043", "O": "0.8619 0.8382 0.8597; 0.8972 0.8797 0.6227; 0.8768 0.8746 0.3667; 0.8744 0.8490 0.1281; 0.8740 0.6069 0.6612; 0.9180 0.6070 0.3494; 0.8237 0.5898 0.0664; 0.8616 0.3851 0.8750; 0.8772 0.3561 0.6226; 0.8639 0.3680 0.3777; 0.8892 0.3594 0.1279; 0.9133 0.1077 0.8089; 0.8106 0.0916 0.5632; 0.9280 0.1060 0.3243; 0.8069 0.1024 0.0791; 0.6171 0.8924 0.8770; 0.6266 0.8956 0.6299; 0.6130 0.8965 0.3703; 0.6313 0.8978 0.1237; 0.6746 0.6485 0.8359; 0.5755 0.6340 0.5977; 0.6751 0.6550 0.2981; 0.5630 0.6611 0.0689; 0.6018 0.3887 0.8723; 0.6321 0.3852 0.6217; 0.6123 0.3978 0.3723; 0.6353 0.3947 0.1206; 0.6759 0.1585 0.8221; 0.5636 0.1581 0.5704; 0.6789 0.1628 0.3192; 0.5620 0.1632 0.0697; 0.3676 0.8548 0.8757; 0.3867 0.8521 0.6234; 0.3658 0.8619 0.3723; 0.3860 0.8585 0.1228; 0.4143 0.5997 0.8318; 0.3172 0.5918 0.5798; 0.4276 0.6007 0.3358; 0.3175 0.5935 0.0792; 0.3583 0.3569 0.8739; 0.3811 0.3563 0.6264; 0.3639 0.3579 0.3764; 0.3843 0.3607 0.1260; 0.4276 0.0897 0.8244; 0.3175 0.0916 0.5771; 0.4309 0.0955 0.3231; 0.3173 0.0914 0.0741; 0.1284 0.8725 0.8604; 0.1393 0.8911 0.6189; 0.1185 0.8973 0.3724; 0.1459 0.8807 0.1296; 0.1397 0.6276 0.8336; 0.0768 0.6624 0.5601; 0.1794 0.6593 0.3212; 0.0640 0.6588 0.0786; 0.1091 0.3803 0.8822; 0.1313 0.3958 0.6299; 0.1165 0.3983 0.3821; 0.1369 0.4052 0.1309; 0.1703 0.1438 0.8351; 0.0679 0.1641 0.5769; 0.1813 0.1580 0.3345; 0.0794 0.1747 0.0937"}}, "notes_on_the_results": {"doubts": ["In HSE06 the tetragonal cell has distorted with the cell's own period, and only 72% of the Hf and Zr that could have eight bonds keep them. That can halve its permittivity. The other methods are in a less distorted form.", "The tetragonal phase's ions don't respond linearly to fields of ±1 MV/cm in r²SCAN+rVV10, so its linear values may hold only for much smaller ones."]}, "run_times": ["one phase's search with PET-MAD, and its r²SCAN+rVV10 relaxations in our DFT code, 3 runs (95 atoms): 669 to 904 s each on 4 vCPUs (AMD EPYC).", "one phase's search with PET-MAD, and its r²SCAN+rVV10 relaxations in our DFT code, 3 runs (95 atoms): 844 to 1,387 s each on 8 vCPUs (AMD EPYC).", "r²SCAN+rVV10 relaxations and responses to fields and strains, for 3 phases, in our DFT code (95 atoms): 4,298 s on 8 vCPUs (AMD EPYC).", "the phases relaxed again in r²SCAN, in our DFT code, with steps from PET-MAD (95 atoms): 249 s on 4 vCPUs (AMD EPYC).", "r²SCAN relaxations and responses to fields and strains, for 3 phases, in our DFT code (95 atoms): 1,981 s on 8 vCPUs (AMD EPYC).", "the phases relaxed again in PBEsol, in our DFT code, with steps from PET-MAD (95 atoms): 165 s on 4 vCPUs (AMD EPYC).", "PBEsol relaxations and responses to fields and strains, for 3 phases, in our DFT code (95 atoms): 1,340 s on 8 vCPUs (AMD EPYC).", "the phases relaxed again in LDA, in our DFT code, with steps from PET-MAD (95 atoms): 193 s on 4 vCPUs (AMD EPYC).", "LDA relaxations and responses to fields and strains, for 3 phases, in our DFT code (95 atoms): 1,143 s on 8 vCPUs (AMD EPYC).", "HSE06 relaxations and responses to fields and strains, for 3 phases, in our DFT code (95 atoms): 396 s on one H200."]}